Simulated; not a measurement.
{"formula": "Ir3Cu", "space_group": "R-3m", "property": "phonon-limited electrical resistivity", "method": {"name": "Harmonic phonons and their coupling to the electrons by linear response in PBEsol, with spin–orbit coupling, and then the Boltzmann equation, whose result our own script scales to the converged plasma energy", "program": "dft", "known_error": "In our tests on 16 heavy metals it gave 0.6 to 1.3 times the measured resistivities, and typically 0.85 times."}, "notes": ["Its metals are perfectly ordered here, and a real alloy of them may not be. The resistivity is the ordered model's. Scattering by disorder is left out, and can far outweigh the phonons', so the disordered alloy's may be many times higher.", "The mesh of phonons stands for a supercell 12 Å wide. The electrons' smearing of 0.4 eV, with which the phonons were calculated, can hide a weak charge-density wave.", "The resistivity that is given without an axis is the inverse of the conductivity's mean over directions, the mean free path is a mean too, and the plasma energy a root mean square.", "In our tests on 19 superconductors, which were without spin–orbit coupling, λ in PBEsol missed the value inferred from experiment by a factor of 1.4 on average.", "It's in PBEsol since the DFT code's linear response in r²SCAN doesn't take spin–orbit coupling."], "caution": "Some of these results are doubtful; see the notes after them.", "structure": {"cell": {"a": 2.704, "c": 25.906}, "sites": [["Ir", "3a", 0, 0, 0], ["Ir", "6c", 0, 0, 0.2483], ["Cu", "3b", 0, 0, 0.5]], "relaxed_in": "r²SCAN", "starting_structure": "a calculated one from the Alexandria database"}, "values": {"resistivity_300K_microohm_cm": 8.7, "resistivity_by_axis_300K_microohm_cm": {"a": 7.7, "c": 12}, "resistivity_rise_300K_percent_per_K": 0.36, "resistivity_77K_microohm_cm": 1.3, "resistivity_of_8nm_wire_along_best_of_three_axes_300K_microohm_cm": 12, "current_weighted_mean_free_path_300K_nm": 8.1, "drude_lifetime_300K_fs": 12, "electronic_thermal_conductivity_by_wiedemann_franz_300K_W_per_m_K": 84, "plasma_energy_eV": 6.8, "root_mean_square_fermi_speed_1e6_m_per_s": 0.56, "states_of_both_spins_at_fermi_level_per_eV_per_atom": 0.77, "electron_phonon_coupling_lambda": 0.32, "transport_electron_phonon_coupling": 0.35, "phonon_energy_below_which_half_of_the_transport_coupling_lies_meV": 18}, "ground_state": {"method": "r²SCAN", "program": "dft", "energy_above_hull_meV_per_atom": 42, "magnetic_order": "none"}, "notes_on_the_results": {"notes": ["The values aren't for the structure given, but for the one to which it relaxes again in PBEsol without spin–orbit coupling, where its volume is 1.1% smaller.", "In μΩ cm, the resistivity is 1207 times the transport coupling, λ_tr, over the square of the plasma energy in eV, times 0.96 for how fully 300 K excites the phonons, and times 1.00 for the rest: the current favours the states that scatter least, and the bands change within kT of the Fermi level. The rise with temperature and the value at 77 K are by Ziman's formula, which at 77 K lay 10 to 80% above the full Boltzmann equation in our tests.", "The wire is a square one along a, the best of three directions at right angles, whose walls scatter every electron diffusely.", "The mean free path isn't scaled to the converged plasma energy, and its convergence with the mesh for the Fermi surface wasn't checked. With an eighth of the points on the mesh for the Fermi surface, the resistivity comes out 4% higher, and changes by up to 4% along single directions, and the wire's differs by 3%. The full mesh's density of states is within 3% of the converged one. The phonons' own mesh wasn't refined. The phonons were calculated directly at none of the wavevectors that would double the primitive cell, so an instability there could be missed."]}, "run_times": {"this_property": ["PBEsol single point (4 atoms, 169 k-points): 4 s on 4 vCPUs (Intel Xeon).", "PBEsol relaxation (4 atoms, 784 k-points, 5 steps): 14 s on 4 vCPUs (AMD EPYC).", "PBEsol relaxation (4 atoms, 4,563 k-points, 5 steps): 14 s on 16 vCPUs (AMD EPYC).", "PBEsol+SOC DFPT electron–phonon coupling with its ground state, Boltzmann resistivity and Eliashberg equations (4 atoms, 675 k-points, 25-point q-mesh, 12,800-point fine k- and q-mesh): 6.6 h on 60 vCPUs (Intel Xeon).", "Together these used 398 vCPU-hours."]}}